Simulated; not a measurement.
{"formula": "Zr3Ir2PtAl3", "space_group": "P-62m", "property": "electric field gradients and quadrupole couplings", "method": {"name": "r²SCAN", "program": "dft", "known_error": "These runs use's own PAW data, which differ from the ground state's."}, "notes": ["The gradients are for atoms at rest. Vzz is the tensor's principal value of largest size. A coupling is the size of eQVzz/h, for the isotope's tabulated quadrupole moment Q (Stone, IAEA, INDC(NDS)-0833, 2021).", "Spin–orbit coupling is left out, which can move the gradients at and beside Ir and Pt. In our tests it moved some heavy elements' by next to nothing, and Bi's in Bi₂Se₃ by over half.", "We haven't compared a gradient at Pt with measurement, so the known error doesn't cover it."], "caution": "Some of these results are doubtful; see the notes after them.", "values": {"sites": {"Zr": {"Vzz_1e21_V_per_m2": 5.53, "asymmetry": 0.33, "isotope": "91Zr", "quadrupole_coupling_size_MHz": 23.5, "highest_NQR_line_MHz": 6.92}, "Ir": {"Vzz_1e21_V_per_m2": 44.8, "asymmetry": 0.0, "Vzz_axis": "along c", "isotope": "191Ir", "quadrupole_coupling_size_MHz": 885, "highest_NQR_line_MHz": 442}, "Pt": {"Vzz_1e21_V_per_m2": 20.8, "asymmetry": 0.0}, "Al": {"Vzz_1e21_V_per_m2": 1.08, "asymmetry": 0.23, "isotope": "27Al", "quadrupole_coupling_size_MHz": 3.81, "highest_NQR_line_MHz": 1.13}}}, "structure": {"cell": {"a": 7.128, "c": 3.571}, "sites": [["Zr", "3f", 0.4074, 0, 0], ["Ir", "2d", "1/3", "2/3", 0.5], ["Pt", "1a", 0, 0, 0], ["Al", "3g", 0.7416, 0, 0.5]], "relaxed_in": "r²SCAN", "starting_structure": "a calculated one from the Open Quantum Materials Database"}, "ground_state": {"method": "r²SCAN", "program": "dft", "energy_above_hull_meV_per_atom": 9, "magnetic_order": "none"}, "notes_on_the_results": {"notes": ["By Löwdin's projections in the DFT code, Ir's d orbitals hold 8.04 electrons, and dxy + dx²−y² − (dxz + dyz)/2 − dz² is −0.01, with z along the axis of Vzz. These counts move charge from anions to cations, so they compare only between sites with like neighbours, and to about 0.03 electron. A positive imbalance makes Vzz more positive, but uneven p orbitals, which aren't counted, often outweigh it.", "The gradient at Pt is what is left of large parts that cancel.", "The gradient at Ir is less sure than the known error says.", "At Zr, Pt and Al, a coarser mesh of k-points may change the gradient by up to a quarter, or by 0.04 × 10²¹ V/m² where it is small."]}, "run_times": {"this_property": ["r²SCAN single point with electric field gradients (9 atoms, 3,312 k-points): 89 s on 4 vCPUs (Intel Xeon).", "r²SCAN single point with electric field gradients on a coarser k-mesh as a check (9 atoms, 1,458 k-points): 40 s on 4 vCPUs (Intel Xeon).", "r²SCAN single point (9 atoms, 686 k-points): 24 s on 4 vCPUs (AMD EPYC).", "Together these used 10 vCPU-minutes."]}}